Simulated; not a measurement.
{"formula": "ScTi2Nb", "space_group": "P4/mmm", "property": "magnetic moments under pressure", "method": {"name": "r²SCAN, from cells of slightly less and more volume with the shape and atoms relaxed, at 0 K", "program": "dft", "known_error": "In our tests of r²SCAN on three strongly magnetic metals, the net moment's fall with pressure was within 12% of the measured one in two of them, but three times too small in YFe₂, and in 29 crystals whose d ln m/d ln V was 1 or more, another meta-GGA found no magnetic order in half, and typically differed by a factor of two in the rest."}, "notes": ["The remaining notes are on the crystal's structure and ground state.", "r²SCAN can give a metal moments that are too large, or that the real one lacks, and can choose the wrong order."], "structure": {"cell": {"a": 3.381, "c": 6.79}, "sites": [["Sc", "1a", 0, 0, 0], ["Ti", "2h", 0.5, 0.5, 0.2874], ["Nb", "1b", 0, 0, 0.5]], "relaxed_in": "r²SCAN", "starting_structure": "a calculated one from the Alexandria database"}, "values": {"log_moment_slope_with_log_volume": 1.67, "hydrostatic_bulk_modulus_GPa": 89.0}, "ground_state": {"method": "r²SCAN", "program": "dft", "energy_above_hull_meV_per_atom": 76, "magnetic_order": "antiferromagnetic"}, "notes_on_the_results": {"notes": ["With 2% less and more volume (steps of 0.02 in ln V), and the shape and atoms relaxed, in the same magnetic order, the pressure changes by +1.85 and −1.71 GPa, which is a bulk modulus of 89.0 GPa. Each 1% of volume changes a by 0.24% and c by 0.52%.", "The integral of the spin density's size, which is 0.69 μB per atom, changes by −3.31% when squeezed and by +3.39% when stretched, so d ln m/d ln V is 1.67."]}, "run_times": {"this_property": ["r²SCAN relaxation in a fixed cell, 7 runs (8 atoms, 576 k-points, spin-polarised): from 20 s (1 step) to 84 s (3 steps) on 16 vCPUs (Intel Xeon), summing to 4.3 min."]}}